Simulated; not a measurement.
{"formula": "Rb2CaZnAs2", "space_group": "Ibam", "property": "orbital make-up of the electronic states", "method": {"name": "r²SCAN+rVV10, with Löwdin's projections of the states", "program": "our DFT code", "known_error": "In our tests on 61 crystals, our DFT code and VASP agreed within 0.05 eV on a centre and 1 point on a share nine times in ten, but another choice of orbitals often changes a share by 10 to 60% of itself, and typically moves a centre by 0.1 eV, or by 0.3 for an early metal's d and 0.7 for a metal's p."}, "notes": ["Our DFT code projects the states on free atoms' orbitals, made orthogonal by Löwdin's method, and our own script averages over energy, so counts and shares are approximate.", "A shell's centre is the mean energy of the middle 80% of its filled states, over all its element's atoms, and its marks are the means around their 10% and 90% points. Its count includes its share of the bonds, so a formally empty shell has one too.", "In our tests against measurement (in arXiv:1505.05245 and arXiv:2007.11150), r²SCAN put the d states of Zn and Cd 1.6 to 3.2 eV too high.", "Energies are from the valence-band top, and states are counted down to −17 eV. A shell may have gaps between its marks, so its centre is a mean and needn't be a level. Weight in a distant band can pull a mark far out, and the centre too.", "The shares of the highest filled and the lowest empty state are means over any states that are degenerate with them. Those within 0.3 eV can differ, since a flatter band nearby can outweigh that state.", "The empty d shell of Ca is projected on for the shares, and not for the counts.", "The d shell of Ca is wide enough to take in part of the neighbours' states, so its weight in the filled states can be too high.", "These states are calculated without spin–orbit coupling, which would split Rb 4p.", "The remaining notes are on the crystal's structure and ground state.", "The gap in r²SCAN+rVV10 is typically 20 to 30% too narrow, by our tests."], "caution": "Some of these results are doubtful; see the notes after them.", "values": {"filled_shells": {"Rb 4p": {"electrons_per_atom": 6.0, "centre_eV": -11.96, "lower_mark_eV": -12.2, "upper_mark_eV": -11.8}, "Zn 3d": {"electrons_per_atom": 10.0, "centre_eV": -6.43, "lower_mark_eV": -6.5, "upper_mark_eV": -6.3}, "As 4s": {"electrons_per_atom": 1.8, "centre_eV": -9.55, "lower_mark_eV": -10.1, "upper_mark_eV": -7.4}, "As 4p": {"electrons_per_atom": 4.8, "centre_eV": -1.23, "lower_mark_eV": -3.2, "upper_mark_eV": -0.3}}, "shares_within_0.3_eV_of_the_valence_band_top_percent": {"As 4p": 83, "Ca 3d": 9, "Zn 3d": 2, "the rest": 6}, "shares_within_0.3_eV_of_the_conduction_band_bottom_percent": {"As 4s": 27, "Ca 3d": 7, "As 4p": 7, "the rest": 60}, "shares_of_the_highest_filled_state_percent": {"As 4p": 89, "Zn 3d": 2, "Ca 3d": 1, "the rest": 7}, "shares_of_the_lowest_empty_state_percent": {"As 4s": 30, "Ca 3d": 4, "As 4p": 1, "the rest": 65}}, "structure": {"cell": {"a": 6.725, "b": 15.548, "c": 6.814}, "sites": [["Rb", "8j", 0.2323, 0.3207, 0], ["Ca", "4a", 0, 0, 0.25], ["Zn", "4b", 0.5, 0, 0.25], ["As", "8j", 0.2196, 0.5885, 0]], "relaxed_in": "r²SCAN+rVV10", "starting_structure": "a calculated one from the Alexandria database"}, "ground_state": {"method": "r²SCAN+rVV10", "program": "our DFT code", "energy_above_hull_meV_per_atom": 35, "magnetic_order": "none"}, "notes_on_the_results": {"notes": ["The highest energy at which Rb 4p holds most of the states is −11.73 eV, and the next band begins 1.45 eV above that.", "The rest of the states lies in shells that aren't named, such as most elements' outer s, or in no orbital, as between the atoms. At the conduction-band bottom it is so large that the named shells are a poor description. Most metals' empty p shells aren't projected on, so their neighbours' counts and shares take in part of that weight."]}, "run_times": {"this_property": ["Our DFT code, r²SCAN+rVV10 single point with density of states, 2 runs (12 atoms, 4×4×4 k-mesh, 9×9×9 k-mesh for the density of states): 80 s each on 16 vCPUs (Intel Xeon).", "Of these, the runs added for the analysis of the shells (methods run: r²SCAN+rVV10) used 21 vCPU-minutes.", "Of these, the runs added for the analysis of the band edges (methods run: r²SCAN+rVV10) used 21 vCPU-minutes.", "A calculation may also rest on runs that weren't added for it."]}}